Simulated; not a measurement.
{"formula": "NbSe3", "space_group": "P2_1/m", "property": "the elastic constants, and the bulk, shear and Young's moduli, in a hybrid", "method": {"name": "small strains in a hybrid, starting from the crystal as relaxed in r²SCANh", "program": "dft", "run_in": "r²SCANh", "by_quantity": ["bulk modulus: r²SCANh, Hill's mean", "elastic constant C₁₁, elastic constant C₁₂, elastic constant C₁₃, elastic constant C₃₃, elastic constant C₄₄, elastic constant C₆₆, isotropic Poisson's ratio, isotropic shear modulus, isotropic Young's modulus: r²SCANh; perhaps far from converged in the k-mesh"], "in_general": "The crystal is strained slightly along each independent direction, in the hybrid that relaxed it and its own magnetic order. Each cell's atoms are relaxed on a coarse k-mesh, and r²SCAN's change of stress on a fine one corrects for that, except in a magnetic or correlated insulator, or where a strain nearly closes r²SCAN's gap. The moduli are Hill's means at 0 K. The DFT code relaxes the crystal and each strained cell's atoms, and gives the stresses. Our own scripts combine them and fit the constants.", "caveats": ["A hybrid's shear constants of a metal may be far from converged on this k-mesh, and any instability may be the mesh's. In one test in PBE0, C₁₁ − C₁₂ ran from −29 to +86 GPa over five meshes.", "Those differ slightly, which adds to the error of any difference between the runs, and can by itself fail a check."]}, "caution": "Some of these results are doubtful; see the notes after them.", "structure": {"cell": {"a": 10.316, "b": 3.506, "c": 15.833, "beta": 109.23}, "sites": [["Nb", "2e", 0.0315, 0.25, 0.3839], ["Nb", "2e", 0.3396, 0.25, 0.0389], ["Nb", "2e", 0.3842, 0.25, 0.7078], ["Se", "2e", 0.1217, 0.25, 0.5673], ["Se", "2e", 0.4147, 0.25, 0.2213], ["Se", "2e", 0.4603, 0.25, 0.9069], ["Se", "2e", 0.589, 0.25, 0.4082], ["Se", "2e", 0.7635, 0.25, 0.5854], ["Se", "2e", 0.7789, 0.25, 0.2522], ["Se", "2e", 0.8233, 0.25, 0.0733], ["Se", "2e", 0.8297, 0.25, 0.9264], ["Se", "2e", 0.9355, 0.25, 0.7326]], "relaxed_in": "r²SCANh", "starting_structure": "a measured one from the Crystallography Open Database"}, "values": {"bulk_modulus_in_GPa": 31, "shear_modulus_in_GPa": 21, "Young's_modulus_in_GPa": 51}, "notes_on_the_results": {"notes": ["The DFT code strained the relaxed crystal in r²SCANh. Its largest moment is 0.08 μB. Its stresses are corrected for a coarse k-mesh by runs of r²SCAN. r²SCAN has next to no gap there, so that correction is rough. With unscreened exchange a metal's shear constants may be further off. In our tests of HSE06 on six metals, a third fewer k-points along each axis of the coarse mesh moved the bulk modulus by up to 1% and the shear modulus by up to 17%. None of the six had moments, and a magnet's moduli may move more.", "Elastic constants in GPa (atoms relaxed under strains of about 2%, x along a and y in the plane of a and b): C₁₁ = 31.8, C₁₂ = 9.9, C₁₃ = 16.0, C₂₂ = 162, C₂₃ = 17.4, C₃₃ = 71.9, C₄₄ = 32.2, C₅₅ = 17.6, C₆₆ = 12.5, C₁₅ = 3.9, C₂₅ = 5.9, C₃₅ = 16.9, C₄₆ = 11.9.", "A polycrystal, by Hill's mean: bulk modulus 31.5 GPa, shear modulus 21.0 GPa, Young's modulus 51.5 GPa, Poisson's ratio 0.23. The crystal is so anisotropic that the mean is only a rough guide, since Reuss's and Voigt's bounds put the bulk modulus between 23.8 and 39.1 GPa and the shear modulus between 14.7 and 27.3 GPa.", "A strain moves atoms by up to 0.14 Å, so a constant may depend on the strain's size.", "Held at the hybrid's lattice and not its own, and with its atoms relaxed, r²SCAN gives a bulk modulus of 32.5 GPa and a shear modulus of 20.4 GPa."], "on_the_method": {"caveats": ["The DFT code strained the relaxed crystal in r²SCANh. Its largest moment is 0.08 μB. Its stresses are corrected for a coarse k-mesh by runs of r²SCAN.", "r²SCAN has next to no gap there, so that correction is rough. With unscreened exchange a metal's shear constants may be further off. In our tests of HSE06 on six metals, a third fewer k-points along each axis of the coarse mesh moved the bulk modulus by up to 1% and the shear modulus by up to 17%."]}}, "run_times": {"this_calculation": ["r²SCAN relaxation in a fixed cell for the elastic constants, 18 runs (24 atoms, 195 k-points, spin-polarised): from 10 min (8 steps) to 45 min (10 steps) on 16 vCPUs, summing to 6.2 h.", "r²SCANh relaxation in a fixed cell for the elastic constants, 18 runs (24 atoms, 15 k-points, spin-polarised): from 17 min to 64 min (both of those: 7 steps) on 32 vCPUs, summing to 9.8 h.", "r²SCAN single point for the elastic constants, 9 runs (24 atoms, 15 k-points): 13 to 58 s each on 4 vCPUs, summing to 4.3 min.", "r²SCAN single point for the elastic constants, 9 runs (24 atoms, 195 k-points): 28 s to 3.2 min each on 16 vCPUs, summing to 11 min.", "Together these used 415 vCPU-hours."]}}